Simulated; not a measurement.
{"formula": "K3Np(PO4)2", "space_group": "P2_1/m", "property": "magnetic ground state among collinear orders", "method": {"name": "r²SCAN+U (U = 1 eV on Np)", "program": "dft", "known_error": "Our tests don't give its error for the magnetic order of a compound of Np or Pu, and it can choose the wrong order, or give one to a crystal that really has none."}, "notes": ["The moments are spins alone, and a site's is that within a sphere whose radius is about 0.4 of its atom's shortest bond.", "The values with spin–orbit coupling rest on a further run, with no atom moved and the spins started along c. All the others leave it out. A small change in an actinide's spin doesn't show that the coupling matters little.", "The moments on neptunium are the spins alone, without the orbital moment, which opposes the spin and is usually as large or larger. The real moments on neptunium, and their order, may be quite different, or they may vanish.", "With spin–orbit coupling a gap in r²SCAN+U is usually too narrow, so it needn't be nearer the real one than the gap without."], "caution": "Some of these results are doubtful; see the notes after them.", "structure": {"cell": {"a": 7.471, "b": 5.628, "c": 9.61, "beta": 90.81}, "sites": [["K", "2e", 0.0101, 0.25, 0.1907], ["K", "2e", 0.2983, 0.25, 0.9158], ["K", "2e", 0.8612, 0.25, 0.5944], ["Np", "2e", 0.5088, 0.25, 0.2928], ["P", "2e", 0.3001, 0.25, 0.5742], ["P", "2e", 0.7376, 0.25, 0.9153], ["O", "2e", 0.2181, 0.25, 0.4254], ["O", "2e", 0.5059, 0.25, 0.5604], ["O", "2e", 0.6823, 0.25, 0.0701], ["O", "2e", 0.9404, 0.25, 0.9005], ["O", "4f", 0.2398, 0.0257, 0.6535], ["O", "4f", 0.3427, 0.5263, 0.1561]], "relaxed_in": "r²SCAN+U (U = 1 eV on Np)", "starting_structure": "a guess, made by putting other elements into another crystal's structure, and relaxing or resizing it with learned potentials"}, "values": {"magnetic_order": "ferromagnetic", "kind_of_order_is_decided_in_this_method": false, "net_moment_μB_per_formula_unit": 4.0, "magnetisation_T": 0.23, "site_moments_μB": {"Np": 3.48}, "with_spin_orbit": {"sizes_of_spin_moments_μB": {"Np": 3.36}, "net_spin_moment_μB_per_formula_unit": 3.89}, "without_it_on_the_same_k_points": {"sizes_of_spin_moments_μB": {"Np": 3.48}, "net_spin_moment_μB_per_formula_unit": 4.0}, "list_of_orders": [{"order": "spins opposed in half of the Np–Np pairs at 4.88 Å, half at 6.29 Å and none at 7.47 Å", "energy_meV_per_magnetic_atom": -0.1}, {"order": "spins opposed in half of the Np–Np pairs at 4.88 Å, half at 6.29 Å and all at 7.47 Å", "energy_meV_per_magnetic_atom": 0.0}, {"order": "spins opposed in none of the Np–Np pairs at 4.88 Å, none at 6.29 Å and all at 7.47 Å", "energy_meV_per_magnetic_atom": 0.0}, {"order": "parallel spins", "energy_meV_per_magnetic_atom": 0}, {"order": "spins opposed in all of the Np–Np pairs at 4.88 Å, none at 6.29 Å and none at 7.47 Å", "energy_meV_per_magnetic_atom": 0.1}]}, "ground_state": {"method": "r²SCAN+U", "program": "dft", "energy_above_hull_meV_per_atom": 0}, "notes_on_the_results": {"notes": ["By their coarse meshes of k-points, the list's energies can be several meV off.", "The lowest orders that were compared lie within 1 meV per magnetic atom of each other, so in this method the crystal would order only below about 10 K, if at all, unless other pairs of spins couple more strongly.", "The magnetic order is undecided, since the lowest states are too close to rank with confidence. One of them has opposed spins and no net moment, and the values are for another.", "No state is clearly lower than this one, of those found from ten collinear starts. The list's distances and energies, per Np, are from rougher runs with fewer k-points, on the structure relaxed from parallel spins. With the full k-points, and relaxed only where that promised a gain, the best other state lies 0.1 meV per Np lower. That is so slight that parallel spins are shown by convention. The gap depends on the order: in r²SCAN+U and on the same k-points, another state, with opposed spins and no net moment, has a gap that is 0.08 eV wider. The list leaves out further states, from 0.0 up.", "The electrons with a U may settle in several states, and this is the lowest that a search found in this cell."]}}